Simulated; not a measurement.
{"formula": "K2NaLiO2", "space_group": "Ibam", "property": "Bader charges", "method": {"name": "r²SCAN, with Bader's analysis of the density", "program": "our DFT code", "known_error": "In our tests on over 100 crystals, our DFT code's and VASP's mean charges of an element differed by 0.01 e in the median, and by about 0.3 e at most, in perchlorates, where our DFT code's match a calculation with all the electrons."}, "notes": ["A Bader charge is not an oxidation state: in a salt it's usually smaller, and in an alloy it also counts how the atoms share the space.", "Our own script averages the atoms' charges, and gives any maximum of the density on a bond between two like atoms of a non-metal or metalloid to those atoms.", "The remaining notes are on the crystal's structure and ground state.", "The gap in r²SCAN is typically 20 to 30% too narrow, by our tests."], "values": {"mean_charges_e": {"K": 0.76, "Na": 0.82, "Li": 0.88, "O": -1.61}, "mean_basin_volumes_Å3": {"K": 18.7, "Na": 7.8, "Li": 3.2, "O": 19.5}}, "structure": {"cell": {"a": 5.483, "b": 12.019, "c": 5.309}, "sites": [["K", "8j", 0.2264, 0.3233, 0], ["Na", "4a", 0, 0, 0.25], ["Li", "4b", 0.5, 0, 0.25], ["O", "8j", 0.2202, 0.5926, 0]], "relaxed_in": "r²SCAN", "starting_structure": "a calculated one from the Alexandria database"}, "ground_state": {"method": "r²SCAN", "program": "our DFT code", "energy_above_hull_meV_per_atom": 32, "magnetic_order": "none"}, "run_times": {"this_property": ["Our DFT code, r²SCAN single point with Bader charges (12 atoms, 240 k-points): 7 s on 4 vCPUs (AMD EPYC)."]}}